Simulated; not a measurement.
{"material": "amorphous SiO₂/largely crystalline HfO₂ with an oxide layer of 50% Dy and 50% P", "family": "dipole layers between amorphous silica and largely crystalline hafnia", "design": {"dopant": "Dy", "codopant": "P", "share": 50}, "added_cations_1e14_per_cm2": {"Dy": 3.63, "P": 3.63}, "method": "Learned potentials made this structure. NEP89 quenched the two films, and PET-MAD relaxed them, and then, with every mass set to 25 u, melted the middle of the stack at 5000 K, held it at 3200 K for 4.5 ps, cooled it to 1400 K in 9 ps and then to 100 K, and relaxed it. r²SCAN in our DFT code at 500 eV (PAW, Γ point, dipole correction) then relaxed it for up to 12 steps, towards 0.12 eV/Å. Atoms tagged 0 stayed where the potentials put them, and those tagged 2 moved as one body. The undoped stacks' and crystalline oxides' values were calculated beforehand in our DFT code, with the same PAW files. A threshold shift is the vacuum step of a blank, which is the same stack with a layer of HfO₂, less this stack's. The learned potential is poor for open 4f shells, so it melted Y in place of Dy, and only the DFT relaxation tells the two apart. There Dy is trivalent, with its 4f electrons held in the core, so their levels are left out of the gap. In trials with P alone, no chain of bonds joined the silica to the hafnia in 3 of 16 cells. The shift of such a cell is that of two separate faces with the oxide between them, and not of a bonded gate stack.", "check_against_measurements": "This method missed its check: for six elements, differences between mean shifts were 0.32 V off, where 0.25 was allowed and predicting no change gives 0.44. That supports a large change's direction, and not its size. The other quantities are unchecked. Measured with Dy alone, in other stacks: about −0.25 V from a 1 nm cap, of which an unknown share reached the interface (Van Elshocht et al., Journal of Vacuum Science and Technology B 27, 209, 2009). No measured shift was compared for P.", "limits": "There is no silicon channel, gate metal or fixed charge, and the layer was put at the interface by hand. The potentials have no explicit long-range electrostatics. PET-MAD's energies favour large dipoles more than r²SCAN's do, so it probably exaggerates differences between layers. The slab's free faces can set its gap. The melt's height is fixed by an assumed volume for each oxide, which the added thickness mostly repeats.", "note": "This is one small glass. Its step scatters from glass to glass by 0.6 to 1.2 V, depending on the layer, so only the mean of many is a prediction. A state's shares are as our DFT code divides it among the atoms, and another division would give other shares.", "caution": "Some of these results are doubtful; see the notes after them.", "zero_of_the_shifts": "The blank only adds HfO₂ to HfO₂, which should shift nothing, yet its vacuum step lies 0.26 ± 0.05 V from that of the stack with no layer, for an unknown cause. So the zero of these shifts is unsure by about that much, and those from the blank were mostly more negative than the measured ones. This layer's mean shift is negative from the blank and positive from the stack with no layer, so the calculation doesn't show which way it moves a threshold.", "threshold_shift_of_all_cells_V": {"mean": -0.204, "standard_error": 0.08, "cells": 128, "mean_from_the_stack_with_no_layer": 0.061}, "r2SCAN": {"vacuum_step_hafnia_less_silica_eV": -2.019, "slab_gap_eV": 2.851, "highest_filled_state_shares": {"Si": 0.07, "O": 0.93, "Hf": 0.0, "P": 0.0, "Dy": 0.0}, "lowest_empty_state_shares": {"Si": 0.0, "O": 0.4, "Hf": 0.6, "P": 0.0, "Dy": 0.0}, "threshold_shift_V": 0.044, "largest_force_left_eV_per_angstrom": 0.111, "dopants": {"Dy": {"effective_coordination_number": 4.83, "oxygen_bond_angstrom": 2.236, "share_of_its_oxygens_on_Si": 0.59, "share_of_its_oxygens_on_Hf": 0.24}, "P": {"effective_coordination_number": 3.78, "oxygen_bond_angstrom": 1.536, "share_of_its_oxygens_on_Si": 0.19, "share_of_its_oxygens_on_Hf": 0.56}}, "Si_O_Si_bridges": 41, "oxygens_on_one_Si": 13, "O_O_bonds": 0}, "structure_from_the_learned_potentials": {"cell_angstrom": [10.5, 10.5, 30.0], "elements": "Si Si O O O Si O Si Si O O Si O O Si O O O O O O Si O O Si Si Si Si O O O Si O O O O Si O Si O O O O O Si O O O Si O O Si O Si O O Si O O O Si O Si O O O O O Si O Si O O O O Hf O Hf O Hf O O Hf O Hf Hf O O Hf O O O Hf O Hf O Hf O O O Hf O Hf O Hf Hf O Hf O O O O O O O O O O O O Hf O O O O Hf Hf O O Hf O O O Hf Hf Hf O Hf O O Hf O O O P P O O O O O Dy P O Dy O Dy P O O O O O O Dy O O O", "tags": "011011000100011110110110101111011001110111111100100100111010000011000100212111112222122221121212211111221112212111212121221212121222212221112211111111111111111111111111", "positions_angstrom": [[5.265, 9.789, 6.305], [7.51, 5.794, 9.354], [2.374, 8.28, 12.615], [4.364, 3.748, 6.709], [8.514, 5.103, 10.428], [3.709, 7.684, 13.314], [2.082, 4.79, 7.36], [4.171, 7.804, 8.318], [0.012, 1.104, 7.032], [3.582, 0.574, 12.854], [4.382, 6.175, 8.037], [0.307, 8.926, 6.04], [2.952, 1.602, 7.515], [1.333, 3.682, 17.094], [9.264, 9.35, 11.152], [3.502, 6.256, 13.907], [6.238, 6.553, 14.841], [5.263, 8.869, 7.682], [9.84, 0.353, 10.892], [7.808, 9.45, 11.792], [6.665, 4.502, 8.83], [4.35, 0.078, 14.182], [1.813, 2.94, 9.212], [0.81, 10.486, 6.143], [10.19, 1.612, 11.859], [8.231, 9.89, 6.277], [0.997, 7.558, 12.158], [5.055, 6.774, 10.824], [5.48, 3.769, 13.31], [1.259, 1.526, 12.306], [0.596, 0.721, 8.53], [7.83, 6.302, 14.801], [10.129, 3.02, 11.051], [3.448, 6.298, 5.669], [4.139, 8.991, 5.379], [8.312, 7.015, 13.473], [2.76, 1.447, 11.743], [8.186, 2.657, 9.394], [2.056, 1.378, 8.848], [0.956, 6.14, 11.619], [9.309, 8.387, 9.829], [10.356, 8.694, 15.269], [6.523, 6.819, 10.14], [6.149, 2.981, 11.039], [9.338, 3.794, 9.923], [3.541, 2.875, 11.665], [1.498, 8.148, 5.249], [10.365, 4.466, 8.836], [7.86, 3.726, 16.3], [6.758, 9.815, 5.618], [2.825, 8.132, 7.46], [6.588, 3.029, 9.451], [8.307, 6.558, 8.129], [2.994, 7.885, 5.852], [4.102, 7.763, 9.923], [2.742, 0.78, 10.214], [4.88, 3.764, 11.808], [8.932, 0.849, 6.668], [10.392, 8.691, 12.14], [9.318, 9.075, 5.351], [3.603, 5.219, 6.93], [0.397, 2.699, 6.921], [4.455, 2.186, 7.316], [5.073, 0.924, 6.479], [4.649, 5.229, 11.117], [8.104, 4.671, 14.992], [5.297, 2.321, 8.715], [10.45, 8.149, 7.458], [1.056, 3.74, 8.03], [5.02, 7.602, 12.237], [9.045, 8.014, 8.288], [8.076, 9.159, 7.71], [2.13, 5.664, 24.691], [7.603, 2.051, 18.817], [9.126, 5.663, 24.688], [9.14, 8.568, 19.377], [5.6, 4.527, 21.012], [3.9, 5.712, 20.584], [3.871, 9.69, 19.324], [7.326, 0.748, 20.59], [9.119, 2.854, 24.747], [2.125, 0.413, 24.697], [0.377, 1.705, 24.325], [0.381, 0.451, 22.742], [9.107, 3.292, 19.523], [9.132, 9.542, 23.228], [9.131, 0.414, 24.699], [0.376, 3.178, 22.939], [3.878, 6.953, 24.324], [2.203, 7.088, 20.742], [9.047, 1.847, 20.948], [5.627, 8.103, 24.751], [7.36, 6.039, 20.681], [5.623, 0.413, 24.684], [1.988, 8.634, 19.37], [7.386, 0.446, 22.741], [2.129, 4.291, 23.22], [9.267, 4.562, 21.099], [9.143, 7.09, 20.926], [2.079, 4.535, 20.885], [5.867, 3.394, 18.933], [5.701, 9.856, 21.135], [9.123, 4.288, 23.222], [7.364, 5.7, 22.741], [0.402, 6.049, 20.631], [3.892, 0.595, 20.685], [3.955, 4.205, 19.021], [5.621, 4.293, 23.224], [2.13, 2.855, 24.748], [2.974, 1.746, 17.82], [2.128, 8.105, 24.749], [7.396, 7.445, 19.166], [2.068, 9.862, 21.13], [6.454, 4.105, 17.002], [7.382, 8.424, 22.939], [2.316, 1.824, 20.508], [5.623, 5.661, 24.702], [9.042, 9.838, 20.999], [3.866, 0.444, 22.736], [5.495, 1.827, 20.294], [5.628, 9.535, 23.22], [5.62, 2.853, 24.748], [3.883, 6.272, 16.642], [3.879, 8.42, 22.931], [7.777, 2.204, 15.745], [3.873, 1.704, 24.317], [2.085, 3.23, 19.021], [3.875, 3.168, 22.923], [5.562, 7.072, 20.91], [7.377, 6.953, 24.325], [0.381, 8.424, 22.929], [0.382, 5.701, 22.736], [7.37, 3.173, 22.929], [0.398, 0.769, 20.629], [0.381, 6.957, 24.319], [2.129, 9.541, 23.222], [3.882, 5.697, 22.74], [5.657, 8.527, 19.467], [0.306, 7.434, 19.098], [5.2, 8.411, 17.344], [7.373, 1.707, 24.32], [9.133, 8.103, 24.751], [3.752, 0.568, 15.656], [7.455, 4.59, 19.297], [0.202, 4.683, 17.253], [3.981, 1.771, 16.657], [9.12, 1.699, 13.041], [8.955, 9.217, 17.378], [5.921, 0.475, 14.092], [7.872, 9.437, 15.278], [7.154, 9.98, 19.033], [4.73, 5.016, 15.121], [9.062, 8.587, 15.93], [5.356, 1.565, 17.365], [7.19, 2.209, 13.546], [4.059, 7.071, 18.964], [6.831, 8.588, 13.426], [3.93, 7.531, 17.419], [2.618, 8.316, 17.417], [0.191, 5.888, 16.454], [0.281, 2.222, 19.166], [9.255, 3.864, 17.264], [0.406, 9.926, 19.18], [0.252, 4.794, 18.894], [7.252, 0.353, 16.937], [4.332, 8.932, 14.219], [3.954, 3.039, 15.856], [8.453, 7.136, 16.106]]}, "structure_after_r2SCAN": {"cell_angstrom": [10.5, 10.5, 30.0], "elements": "Si Si O O O Si O Si Si O O Si O O Si O O O O O O Si O O Si Si Si Si O O O Si O O O O Si O Si O O O O O Si O O O Si O O Si O Si O O Si O O O Si O Si O O O O O Si O Si O O O O Hf O Hf O Hf O O Hf O Hf Hf O O Hf O O O Hf O Hf O Hf O O O Hf O Hf O Hf Hf O Hf O O O O O O O O O O O O Hf O O O O Hf Hf O O Hf O O O Hf Hf Hf O Hf O O Hf O O O P P O O O O O Dy P O Dy O Dy P O O O O O O Dy O O O", "tags": "011011000100011110110110101111011001110111111100100100111010000011000100212111112222122221121212211111221112212111212121221212121222212221112211111111111111111111111111", "positions_angstrom": [[5.265, 9.789, 6.305], [7.518, 5.788, 9.35], [2.362, 8.237, 12.578], [4.364, 3.748, 6.709], [8.513, 5.094, 10.429], [3.684, 7.64, 13.288], [2.082, 4.79, 7.36], [4.171, 7.804, 8.318], [0.012, 1.104, 7.032], [3.581, 0.528, 12.839], [4.382, 6.175, 8.037], [0.307, 8.926, 6.04], [2.952, 1.602, 7.515], [1.35, 3.607, 17.078], [9.255, 9.346, 11.151], [3.458, 6.219, 13.894], [6.23, 6.453, 14.805], [5.263, 8.869, 7.682], [9.825, 0.347, 10.889], [7.806, 9.437, 11.812], [6.665, 4.502, 8.83], [4.338, 0.021, 14.165], [1.815, 2.938, 9.212], [0.81, 10.486, 6.143], [10.185, 1.608, 11.85], [8.231, 9.89, 6.277], [0.976, 7.53, 12.109], [5.048, 6.737, 10.806], [5.476, 3.719, 13.288], [1.256, 1.509, 12.298], [0.596, 0.721, 8.53], [7.819, 6.202, 14.752], [10.135, 3.01, 11.039], [3.448, 6.298, 5.669], [4.139, 8.991, 5.379], [8.291, 6.931, 13.428], [2.755, 1.416, 11.733], [8.197, 2.657, 9.373], [2.056, 1.378, 8.848], [0.918, 6.112, 11.583], [9.292, 8.387, 9.83], [10.343, 8.601, 15.224], [6.522, 6.801, 10.146], [6.164, 2.96, 11.023], [9.343, 3.791, 9.918], [3.547, 2.839, 11.653], [1.498, 8.148, 5.249], [10.365, 4.466, 8.836], [7.882, 3.631, 16.27], [6.758, 9.815, 5.618], [2.825, 8.132, 7.46], [6.6, 3.021, 9.432], [8.307, 6.558, 8.129], [2.994, 7.885, 5.852], [4.1, 7.744, 9.923], [2.742, 0.762, 10.207], [4.889, 3.724, 11.78], [8.932, 0.849, 6.668], [10.382, 8.675, 12.129], [9.318, 9.075, 5.351], [3.603, 5.219, 6.93], [0.397, 2.699, 6.921], [4.455, 2.186, 7.316], [5.073, 0.924, 6.479], [4.645, 5.19, 11.099], [8.099, 4.568, 14.953], [5.297, 2.321, 8.715], [10.45, 8.149, 7.458], [1.056, 3.74, 8.03], [5.004, 7.542, 12.233], [9.045, 8.014, 8.288], [8.076, 9.159, 7.71], [2.158, 5.592, 24.672], [7.627, 1.96, 18.799], [9.154, 5.592, 24.668], [9.169, 8.48, 19.349], [5.625, 4.451, 21.007], [3.93, 5.632, 20.558], [3.9, 9.606, 19.323], [7.356, 0.665, 20.562], [9.147, 2.782, 24.728], [2.153, 0.341, 24.678], [0.405, 1.633, 24.306], [0.409, 0.38, 22.722], [9.13, 3.203, 19.506], [9.16, 9.471, 23.208], [9.159, 0.343, 24.679], [0.404, 3.106, 22.919], [3.906, 6.882, 24.304], [2.243, 7.004, 20.712], [9.07, 1.771, 20.936], [5.655, 8.031, 24.731], [7.385, 5.957, 20.664], [5.651, 0.341, 24.664], [2.02, 8.551, 19.348], [7.414, 0.374, 22.721], [2.157, 4.219, 23.2], [9.303, 4.485, 21.082], [9.172, 7.014, 20.903], [2.099, 4.457, 20.868], [5.892, 3.305, 18.905], [5.738, 9.773, 21.115], [9.151, 4.217, 23.202], [7.392, 5.628, 22.722], [0.428, 5.964, 20.611], [3.924, 0.516, 20.668], [3.981, 4.126, 19.01], [5.649, 4.221, 23.204], [2.158, 2.784, 24.728], [2.992, 1.671, 17.803], [2.156, 8.034, 24.73], [7.422, 7.356, 19.158], [2.093, 9.78, 21.112], [6.496, 4.008, 17.0], [7.41, 8.352, 22.919], [2.35, 1.739, 20.478], [5.651, 5.589, 24.682], [9.068, 9.757, 20.972], [3.894, 0.372, 22.716], [5.522, 1.74, 20.273], [5.656, 9.463, 23.201], [5.648, 2.782, 24.728], [3.923, 6.221, 16.618], [3.907, 8.348, 22.911], [7.79, 2.103, 15.731], [3.901, 1.632, 24.298], [2.11, 3.148, 19.001], [3.903, 3.096, 22.903], [5.582, 6.992, 20.894], [7.405, 6.881, 24.306], [0.409, 8.352, 22.909], [0.41, 5.629, 22.717], [7.398, 3.102, 22.909], [0.427, 0.684, 20.607], [0.409, 6.885, 24.3], [2.157, 9.47, 23.202], [3.91, 5.625, 22.72], [5.691, 8.446, 19.451], [0.338, 7.349, 19.086], [5.23, 8.365, 17.328], [7.401, 1.635, 24.3], [9.161, 8.032, 24.731], [3.732, 0.509, 15.634], [7.475, 4.493, 19.302], [0.211, 4.6, 17.236], [3.993, 1.699, 16.637], [9.108, 1.708, 13.026], [8.97, 9.092, 17.35], [5.913, 0.412, 14.108], [7.857, 9.334, 15.264], [7.182, 9.895, 19.005], [4.688, 4.959, 15.062], [9.056, 8.481, 15.894], [5.368, 1.474, 17.34], [7.17, 2.152, 13.55], [4.101, 6.996, 18.934], [6.82, 8.515, 13.404], [3.968, 7.473, 17.397], [2.653, 8.249, 17.401], [0.195, 5.814, 16.459], [0.313, 2.139, 19.164], [9.274, 3.763, 17.233], [0.439, 9.845, 19.161], [0.254, 4.707, 18.876], [7.244, 0.254, 16.906], [4.32, 8.878, 14.201], [3.984, 2.976, 15.857], [8.448, 7.028, 16.058]]}, "notes_on_the_results": {"known_limit": "Where our DFT code holds a lanthanide's 4f shell in the core, it uses pslibrary's PAW files with an added f projector. That projector was set by agreement with VASP, so a repeat in VASP isn't wholly independent. "}, "run_times": ["melt and quench of 2 cells with the learned potential PET-MAD, 64 runs (168 atoms): 2,572 to 6,268 s each on 4 vCPUs (AMD EPYC, Intel Xeon).", "r²SCAN relaxation in our DFT code, 128 runs (168 atoms): 143 to 1,090 s each on 16 vCPUs (AMD EPYC, Intel Xeon).", "HSE06 single point in our DFT code, 4 runs (168 atoms): 658 to 1,428 s each on 16 vCPUs (AMD EPYC, Intel Xeon)."]}